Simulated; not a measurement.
{"formula": "LuV6Sn6", "space_group": "P6/mmm", "property": "Raman spectrum", "method": {"name": "harmonic modes at Γ, from force constants by perturbation theory in r²SCAN", "program": "The DFT code, with our own scripts for the modes and their symmetries", "known_error": "In our tests on 8 metals, half of 23 measured Raman lines were met within 2.1%, but three were 13 to 15% off."}, "notes": ["The lines' areas aren't calculated.", "The k-points can move a metal's low modes far: in our tests a denser mesh raised one by half in one metal, and made a large imaginary one real in another.", "The values leave out spin–orbit coupling."], "caution": "Some of these results are doubtful; see the notes after them.", "structure": {"cell": {"a": 5.455, "c": 9.202}, "sites": [["Lu", "1a", 0, 0, 0], ["V", "6i", 0.5, 0, 0.248], ["Sn", "2c", "1/3", "2/3", 0], ["Sn", "2d", "1/3", "2/3", 0.5], ["Sn", "2e", 0, 0, 0.3267]], "relaxed_in": "r²SCAN", "starting_structure": "a calculated one from the Open Quantum Materials Database"}, "values": {"lines_allowed_by_symmetry": 8, "strongest_line_cm-1": null, "strongest_line_percent_of_area": null, "strongest_line_efficiency_1e-9_per_cm_per_sr": null, "total_efficiency_1e-9_per_cm_per_sr": null, "lines": [{"frequency_cm-1": 91, "symmetry": "E1g", "kinetic_energy_and_motion": "Sn 67%, V 33%"}, {"frequency_cm-1": 115, "symmetry": "A1g", "kinetic_energy_and_motion": "Sn 100%"}, {"frequency_cm-1": 131, "symmetry": "E2g", "kinetic_energy_and_motion": "Sn 97%"}, {"frequency_cm-1": 153, "symmetry": "E2g", "kinetic_energy_and_motion": "Sn 99%"}, {"frequency_cm-1": 182, "symmetry": "E1g", "kinetic_energy_and_motion": "V 94%"}, {"frequency_cm-1": 238, "symmetry": "E1g", "kinetic_energy_and_motion": "V 74%, Sn 26%"}, {"frequency_cm-1": 245, "symmetry": "A1g", "kinetic_energy_and_motion": "V 100%"}, {"frequency_cm-1": 322, "symmetry": "E2g", "kinetic_energy_and_motion": "V 95%"}], "optical_modes_by_where_symmetry_allows_them": {"Raman": "2A1g + 3E1g + 3E2g", "infrared": "4A2u + 5E1u", "neither Raman nor infrared": "3B1g + B1u + B2g + B2u + E2u"}}, "ground_state": {"method": "r²SCAN", "program": "dft", "energy_above_hull_meV_per_atom": 0, "magnetic_order": "none"}, "notes_on_the_results": {"notes": ["In r²SCAN the crystal has no gap, so any laser would be in resonance.", "Its harmonic spectrum, by frozen waves, has a mode of 17i cm⁻¹ at L, so the crystal may distort at 0 K, and all of this is for the undistorted structure."]}, "run_times": {"this_property": ["r²SCAN DFPT Γ-point phonons with their ground state (13 atoms, 486 k-points): 22 min on 16 vCPUs (AMD EPYC)."]}}